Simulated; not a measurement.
{"formula": "Ca2BiSnO6", "space_group": "R3", "property": "relaxed structure and formation energy", "method": {"name": "r²SCAN", "program": "dft", "known_error": "On oxides and halides in our tests, it missed measured formation enthalpies by 0.07 eV per atom and volumes by 1% on average. Its competing phases and elements may have used any of our builds. Put on one zero, their energies agreed within 0.13 meV per atom in nine of ten, but about one magnetic run in fifty ended in another state."}, "notes": ["A learned potential took the relaxation's first steps, and DFT finished it. No distortion of lower symmetry was looked for, except any that an order of spins or orbitals brings, so the crystal may be unstable against one.", "The values with spin–orbit coupling rest on a further run, with no atom moved. All the others leave it out. In our tests on four compounds of Pb, formation energies lay 0.12 eV per atom below measured enthalpies on average without the coupling, and 0.03 below with it.", "The hull is built from a list of measured and predicted phases of these elements, in the same method. Most of those were relaxed by a learned potential and then loosely by DFT, which in a few left the potential's cell as it was.", "Without spin–orbit coupling, which lowers free atoms of Tl, Pb, Bi and Po, the cohesive energy is too high.", "The states at the Fermi level are averaged over about 0.1 eV.", "A label such as Ca1 counts that element's sites, in the structure's order.", "Our list of phases has no other structure of this formula, so none was compared."], "caution": "Some of these results are doubtful; see the notes after them.", "values": {"formation_energy_eV_per_atom": -2.186, "energy_above_hull_meV_per_atom": 72, "cohesive_energy_eV_per_atom": 4.86, "band_gap_eV": 0.0, "states_at_fermi_level_per_eV_per_atom": 0.25, "unenhanced_sommerfeld_coefficient_mJ_per_K2_per_mol_of_atoms": 0.59, "density_g_per_cm3": 6.03, "volume_Å3_per_atom": 13.87, "magnetic_order": "none", "formation_energy_with_spin_orbit_eV_per_atom": -2.135, "band_gap_with_spin_orbit_eV": 0.0, "states_at_fermi_level_with_spin_orbit_per_eV_per_atom": 0.25, "dimensions_of_bonding": 3, "is_polar": true, "nearest_neighbours_Å": {"Sn–O": 2.05, "Bi–O": 2.18, "Ca–O": 2.32}, "neighbours": {"Ca1": "6 O (3 at 2.32 and 3 at 2.46 Å)", "Ca2": "6 O (3 at 2.34 and 3 at 2.47 Å)", "Bi": "6 O (3 at 2.18 and 3 at 2.29 Å) [BiO₆ octahedron, angles 82 to 100°]", "Sn": "6 O (3 at 2.05 and 3 at 2.12 Å) [SnO₆ octahedron, angles 83 to 99°]", "O1": "1 Sn at 2.05 Å, 1 Bi at 2.29 Å and 2 Ca at 2.34 and 2.46 Å", "O2": "1 Sn at 2.12 Å, 1 Bi at 2.18 Å and 2 Ca at 2.32 and 2.47 Å"}, "shortest_distances_of_other_pairs_Å": {"Ca–Sn": 3.23, "Ca–Bi": 3.24}, "lowest_mixture_of_other_formulas": [{"formula": "CaBiO3", "space_group": "R3", "share_of_atoms": 0.5, "formation_energy_eV_per_atom": -2.016, "structure_is_from": "OQMD"}, {"formula": "CaSnO3", "space_group": "Pnma", "share_of_atoms": 0.5, "formation_energy_eV_per_atom": -2.5, "structure_is_from": "the Materials Project"}], "energy_above_that_mixture_meV_per_atom": 72}, "structure": {"cell": {"a": 5.729, "c": 14.642}, "sites": [["Ca", "3a", 0, 0, 0], ["Ca", "3a", 0, 0, 0.4973], ["Bi", "3a", 0, 0, 0.2211], ["Sn", "3a", 0, 0, 0.7179], ["O", "9b", 0.0618, 0.3402, 0.7856], ["O", "9b", 0.0727, 0.7064, 0.2913]], "relaxed_in": "r²SCAN", "before_relaxation": {"source": "a calculated one from the Alexandria database", "space_group": "R3", "cell": {"a": 5.791, "c": 14.885}, "sites": [["Ca", "3a", 0, 0, 0], ["Ca", "3a", 0, 0, 0.4973], ["Bi", "3a", 0, 0, 0.2196], ["Sn", "3a", 0, 0, 0.7167], ["O", "9b", 0.0592, 0.3417, 0.7834], ["O", "9b", 0.0702, 0.7022, 0.2892]]}}, "notes_on_the_results": {"notes": ["Through its 6 O, Ca1 shares a face with 1 Bi, edges with 3 Sn, and corners with 6 Ca (Ca–O–Ca 117 to 119°) and 3 Bi. Through its 6 O, Ca2 shares a face with 1 Sn, edges with 3 Bi, and corners with 6 Ca (Ca–O–Ca 117 to 119°) and 3 Sn. Through its 6 O, Bi shares a face with 1 Ca, edges with 3 Ca, and corners with 3 Ca and 6 Sn. Through its 6 O, Sn shares a face with 1 Ca, edges with 3 Ca, and corners with 3 Ca and 6 Bi.", "The formation energy is relative to fcc Ca, rhombohedral Bi, grey Sn and O₂ molecules.", "No moments survive from a start with parallel spins.", "By the formula's charges, its Bi has a partly filled s shell, so in the real crystal those ions may split into two valences and open a gap. In our tests BaBiO₃, SrBiO₃ and BiO₂ were metals with one Bi site, but had gaps in lower forms with two."]}, "run_times": {"relaxation_and_ground_state": ["The learned potential PET-MAD, first guess at the structure, which DFT may not use (10 atoms): 9 s on 4 vCPUs (AMD EPYC).", "r²SCAN single point, 3 runs (10 atoms): from 7 s (5×5×5 k-mesh, light settings) to 11 s (4×4×4 k-mesh, spin-polarised) on 4 vCPUs (AMD EPYC), summing to 28 s.", "r²SCAN single point (10 atoms, 9×9×9 k-mesh): 11 s on 16 vCPUs (AMD EPYC).", "r²SCAN relaxation (10 atoms, 320 k-points, 5 steps): 9 s on 16 vCPUs (AMD EPYC).", "r²SCAN single point with band energies (10 atoms, 7×7×7 k-mesh, bands at 294 k-points): 9 s on 16 vCPUs (AMD EPYC).", "r²SCAN single point with density of states (10 atoms, 5×5×5 k-mesh, 10×10×10 k-mesh for the density of states): 15 s on 16 vCPUs (AMD EPYC).", "r²SCAN+SOC single point with density of states (10 atoms, 5×5×5 k-mesh, 10×10×10 k-mesh for the density of states): 27 s on 16 vCPUs (AMD EPYC).", "Together these used 21 vCPU-minutes."]}}